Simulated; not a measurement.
{"formula": "Au3Sb2", "space_group": "P-3m1", "property": "Bader charges", "method": {"name": "r²SCAN, with Bader's analysis of the density", "program": "our DFT code", "known_error": "In our tests on over 100 crystals, our DFT code's and VASP's mean charges of an element differed by 0.01 e in the median, and by about 0.3 e at most, in perchlorates, where our DFT code's match a calculation with all the electrons."}, "notes": ["Sites are numbered by element in the order of the structure's list, and are given only where an element's atoms differ by 0.05 e or more.", "A Bader charge is not an oxidation state: in a salt it's usually smaller, and in an alloy it also counts how the atoms share the space.", "Our own script averages the atoms' charges, and gives any maximum of the density on a bond between two like atoms of a non-metal or metalloid to those atoms.", "Electrons between the atoms, as in an electride, count as an atom's unless the density has a maximum there.", "The values leave out spin–orbit coupling."], "structure": {"cell": {"a": 3.978, "c": 8.296}, "sites": [["Au", "1a", 0, 0, 0], ["Au", "2d", "1/3", "2/3", 0.4], ["Sb", "2d", "1/3", "2/3", 0.7927]], "relaxed_in": "r²SCAN", "starting_structure": "a calculated one from the Alexandria database"}, "values": {"mean_charges_e": {"Au": -0.42, "Sb": 0.63}, "charges_of_unlike_sites_e": {"Au1": -0.52, "Au2": -0.37}, "mean_basin_volumes_Å3": {"Au": 23.4, "Sb": 21.7}}, "ground_state": {"method": "r²SCAN", "program": "our DFT code", "energy_above_hull_meV_per_atom": 79, "magnetic_order": "none"}, "notes_on_the_results": {"notes": ["The remaining notes are on the crystal's structure and ground state.", "Another structure of this formula, one from Alexandria in space group Ibam, lies 23 meV per atom below the crystal."]}, "run_times": {"this_property": ["Our DFT code, r²SCAN single point with Bader charges (5 atoms, 882 k-points): 25 s on 4 vCPUs (Intel Xeon)."]}}